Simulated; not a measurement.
{"fragment": "cyclo[CH2CH2CH2CH2CH]", "formula": "C5H9", "face": "γ-TiAl(110)", "about": "Part of a network of reactions for the thermal atomic layer deposition of TiAl on itself. The slab was cut from the crystal at rev-vdW-DF2's lattice (a = 2.808, c = 4.064 Å), and is 8.4 Å thick, with its lowest 57% of atoms held and Al outermost. Its indices are those of the usual four-atom cell, whose a is √2 times that one. In rev-vdW-DF2 it had the lowest surface energy, by only 1 to 3%, of 8 endings of 5 low-index faces that aren't polar, each in its smallest cell, at chemical potentials midway between those of the film's equilibria with its two neighbouring solids. In rev-vdW-DF2's tests of this slab with Cl, CO and an adatom, a finer k-mesh than the energies' moved an energy of adsorption by up to 0.02 eV (1.3%), a wider cell (where the site was the same) by 0.02 eV (1.4%), and more held layers by 0.09 eV (6.0%), where the percentages are of those energies' mean size. The film is taken to be this form of the crystal, though it may grow in another, or be amorphous. The clean slab has no moment in rev-vdW-DF2, but r²SCAN+rVV10 has a magnetic state that is 5 meV an atom lower, which isn't used.", "method": "Plane-wave PAW DFT. rev-vdW-DF2 made the structures and vibrations, from starts that learned potentials proposed, and r²SCAN+rVV10, optB88-vdW and RPBE are single points on those structures. optB88-vdW is close kin to rev-vdW-DF2, so their agreement shows little, and RPBE has no dispersion, so it binds large fragments too weakly. A star marks what is adsorbed. Each fragment is alone in its cell on a clean face, where a film that grows is crowded and rough. Energies are electronic, with no zero-point energy unless they say so. The slab is Al48Ti36, with its lowest 48 atoms held, in a cell of 1.37 nm² by 27.5 Å, with a dipole correction. Its k-mesh is 2×2 shifted for structures and 3×3 for energies, which are extrapolated from a Gaussian smearing of 0.2 eV. Each energy had a search for lower electronic states. rev-vdW-DF2's also tested for a magnet, and the other methods have spin only where it found one. Free molecules and solids were relaxed in rev-vdW-DF2 too, in cells and meshes of their own, and each method has one cutoff for them and the slab. Atoms count as bonded within 1.22 times the sum of their covalent radii plus 0.1 Å, and hollows of different stacking aren't told apart. Wavenumbers are with the slab held still, so by the reduced mass the stretch of a bond to one of its atoms is too low, by up to about half where that atom is much the lighter.", "search": "The learned potential PET-MAD relaxed 112 starts, which were made by docking it at random sites. It then tried 96 changes to the lowest. Another learned potential relaxed 144 more starts. DFT relaxed 5 of the proposed structures.", "known_errors": ["Against 9 binding energies of H, O and small molecules on Ru, Rh and Ir, derived from measurements, the mean absolute error was 0.33 eV (29% of the mean size) in rev-vdW-DF2, 0.49 (43%) in r²SCAN+rVV10, 0.33 (29%) in optB88-vdW and 0.29 (25%) in RPBE. In rev-vdW-DF2, all of them were too strong. RPBE's error is mostly that of NH₃ and two alkanes, which it binds too weakly or not at all. In rev-vdW-DF2, 7 differences between them of over 0.2 eV (0.61 on average) were 25% off, and 100% had the right sign. So rev-vdW-DF2 missed our pass mark (0.2 eV and 25%, with differences under 50% off and 85% right in sign). Trends between faces are barely tested. No measured case had a halogen, a precursor or a large ligand, or was on Mo or a compound.", "A random 75 early fragments were searched again, about three times as hard and from another seed. In rev-vdW-DF2 that found a state over 0.1 eV lower (3% of a mean formation energy) in 6 of them, by at most 0.8 eV. The larger ones among them had had about 50 to 65 starts on PET-MAD, where later ones have 112."], "formation_energy_eV": {"reaction": "5 CH4(g) → cyclo[CH2CH2CH2CH2CH]* + 5.5 H2(g)", "rev-vdW-DF2": 3.84, "r²SCAN+rVV10": 4.41, "optB88-vdW": 3.76, "RPBE": 5.17, "range": "1.41 eV, 33% of their mean size (0.65 eV without RPBE)", "signs": "agree"}, "in_rev-vdW-DF2": {"bonded": "C to 1 Al", "bonds_to_the_slab_Å": {"C1–Al(s)": [2.04]}, "own_bonds_Å": {"C1–C3": 1.54, "C3–C6": 1.54, "C6–C9": 1.55, "C1–C12": 1.54, "C9–C12": 1.54}, "bader_charge_e": -0.75, "bader_charges_e": {"C1": -0.6, "C3": 0.03, "C6": 0.03, "C9": 0.03, "C12": 0.03}, "work_function_eV": {"clean": 4.29, "with_it": 4.29}, "largest_move_of_a_slab_atom_Å": 0.34, "poses_and_their_eV_above_it_on_the_structures_mesh": [["C to 1 Al", 0.0], ["C to 1 Al", 0.02]], "structure_Å": "C1 0.00 0.00 2.37; H2 -0.55 0.95 2.52; C3 1.36 0.01 3.08; H4 1.26 0.48 4.08; H5 2.14 0.58 2.54; C6 1.72 -1.48 3.24; H7 2.33 -1.67 4.13; H8 2.32 -1.81 2.37; C9 0.37 -2.24 3.27; H10 0.22 -2.80 4.20; H11 0.34 -2.99 2.46; C12 -0.72 -1.17 3.06; H13 -1.11 -0.84 4.05; H14 -1.59 -1.56 2.50; Al(s) 0.12 -0.15 0.34"}, "run_times": ["a search for a fragment's poses with the learned potential PET-MAD (98 atoms): 624 s on 16 vCPUs (AMD EPYC).", "relaxations with a learned potential, and not DFT (98 atoms): 15 s on one shared H100.", "rev-vdW-DF2 relaxation of a slab, 6 runs (84 to 98 atoms): 24 to 486 s each on 16 vCPUs (AMD EPYC, Intel Xeon).", "rev-vdW-DF2 single point on a slab, with a search for lower electronic states, 3 runs (84 to 98 atoms): 22 to 329 s each on 16 vCPUs (AMD EPYC).", "r²SCAN+rVV10 single point on a slab, with a search for lower electronic states, 2 runs (84 to 98 atoms): 122 to 184 s each on 16 vCPUs (AMD EPYC).", "optB88-vdW single point on a slab, with a search for lower electronic states, 2 runs (84 to 98 atoms): 37 to 49 s each on 16 vCPUs (AMD EPYC).", "RPBE single point on a slab, with a search for lower electronic states, 2 runs (84 to 98 atoms): 27 to 40 s each on 16 vCPUs (AMD EPYC).", "rev-vdW-DF2 force constants of an adsorbate by finite differences in the DFT code, 3 runs (98 atoms): 363 to 628 s each on 16 vCPUs (AMD EPYC, Intel Xeon)."]}